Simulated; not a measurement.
{"formula": "Y4ScSe5", "space_group": "I4/mmm", "property": "plasma frequency and Fermi velocity", "method": {"name": "r²SCAN", "program": "The DFT code and BoltzTraP2 26.3.1", "known_error": "In our tests on 28 metals, its plasma frequencies missed the measured ones by 13% in the median and were mostly too high, most of all in the magnets Fe and FeSn, at 1.7 and 2.6 times the measured."}, "notes": ["BoltzTraP2 interpolated the bands from 572 irreducible k-points. The sums over the Fermi surface are at 300 K, without spin–orbit coupling. The plasma frequency is Drude's, unscreened. All electrons are taken to have one mean free path λ, which isn't calculated. Correlations that make electrons heavier are left out."], "values": {"plasma_frequency_eV": 5.45, "rms_fermi_velocity_1e5_m_per_s": 7.08, "resistivity_times_mean_free_path_1e-16_ohm_m2": 12.3, "lowest_plasma_frequency_eV": 4.78, "highest_plasma_frequency_eV": 5.76, "resistivity_times_mean_free_path_along_best_axis_1e-16_ohm_m2": 11.1, "resistivity_times_mean_free_path_along_worst_axis_1e-16_ohm_m2": 15.7}, "structure": {"cell": {"a": 4.037, "c": 28.541}, "sites": [["Y", "4e", 0, 0, 0.1966], ["Y", "4e", 0, 0, 0.3998], ["Sc", "2a", 0, 0, 0], ["Se", "2b", 0, 0, 0.5], ["Se", "4e", 0, 0, 0.0959], ["Se", "4e", 0, 0, 0.2987]], "relaxed_in": "r²SCAN", "starting_structure": "a calculated one from the Alexandria database"}, "ground_state": {"method": "r²SCAN", "program": "dft", "energy_above_hull_meV_per_atom": 24, "magnetic_order": "none"}, "notes_on_the_results": {"notes": ["The plasma frequency is 5.76 eV in the ab plane and 4.78 along c, with a root mean square of 5.45. On their own k-mesh, these sums have 0.53 states per eV and atom at the Fermi level.", "The resistivity times λ is 11.1 × 10⁻¹⁶ Ω m² in the ab plane and 15.7 along c, with a harmonic mean of 12.3."]}, "run_times": {"this_property": ["r²SCAN single point with band energies (10 atoms, 200 k-points, bands at 45 k-points): 17 s on 4 vCPUs (Intel Xeon).", "r²SCAN single point with band energies, 6 runs (10 atoms, 200 k-points): from 8 s (bands at 106 k-points) to 24 s (bands at 320 k-points) on 16 vCPUs (AMD EPYC), summing to 1.8 min.", "BoltzTraP2, band interpolation and Boltzmann transport, 4 runs (10 atoms, 10 bands): from 8 s (45 irreducible k-points) to 10 s (572 irreducible k-points) on 4 vCPUs (Intel Xeon), summing to 36 s.", "Together these used 32 vCPU-minutes."]}}